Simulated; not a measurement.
{"formula": "YCoRuGa2", "space_group": "I-4m2", "property": "relaxed structure and formation energy", "method": {"name": "r²SCAN", "program": "dft", "known_error": "On magnetic metals in our tests, it missed measured formation enthalpies by 0.08 eV per atom and volumes by 2% on average. Its competing phases and elements may have used any of our builds. Put on one zero, their energies agreed within 0.13 meV per atom in nine of ten, but about one magnetic run in fifty ended in another state."}, "notes": ["A learned potential took the relaxation's first steps, and DFT finished it. No distortion of lower symmetry was looked for, except any that an order of spins or orbitals brings, so the crystal may be unstable against one.", "The hull is built from a list of measured and predicted phases of these elements, in the same method. Most of those were relaxed by a learned potential and then loosely by DFT, which in a few left the potential's cell as it was.", "In our tests the cohesive energies of 22 transition metals missed by 0.4 eV per atom on average, and a compound carries its elements' errors in proportion.", "The states at the Fermi level are averaged over about 0.1 eV.", "Our list of phases has no other structure of this formula, so none was compared.", "r²SCAN puts the magnetic metals Cr, Fe and Co too low in energy beside many of their compounds, so one that has been made can seem unstable, most of all where that element is among its competing phases. In our tests, the formation energies of CoSb, Co₂P, Zr₂Co, HfCo₂, FeGe, FeSi and Cr₃Si lay about 0.1 to 0.2 eV per atom above measured ones, but those of Pt's alloys with Cr or Fe (CrPt₃, FePt, FePt₃ and Fe₃Pt) lay about as far below."], "caution": "Some of these results are doubtful; see the notes after them.", "values": {"formation_energy_eV_per_atom": -0.393, "energy_above_hull_meV_per_atom": 119, "cohesive_energy_eV_per_atom": 4.56, "band_gap_eV": 0.0, "states_at_fermi_level_per_eV_per_atom": 0.38, "unenhanced_sommerfeld_coefficient_mJ_per_K2_per_mol_of_atoms": 0.9, "density_g_per_cm3": 7.57, "volume_Å3_per_atom": 17.03, "magnetic_order": "ferrimagnetic", "kind_of_order_is_decided_in_this_method": true, "net_moment_μB_per_formula_unit": 0.07, "dimensions_of_bonding": 3, "is_polar": false, "nearest_neighbours_Å": {"Co–Ga": 2.39, "Ru–Ga": 2.39, "Y–Co": 3.19}, "neighbours": {"Y": "4 Co at 3.19 Å, 4 Ru at 3.19 Å and 8 Ga at 3.24 Å", "Co": "4 Ga at 2.39 Å, 4 Ru at 2.98 Å and 4 Y at 3.19 Å", "Ru": "4 Ga at 2.39 Å, 4 Co at 2.98 Å and 4 Y at 3.19 Å", "Ga": "2 Co at 2.39 Å, 2 Ru at 2.39 Å, 1 Ga at 2.55 Å and 4 Y at 3.24 Å"}, "lowest_mixture_of_other_formulas": [{"formula": "Y8Ru11Ga21", "space_group": "C222", "share_of_atoms": 0.5, "formation_energy_eV_per_atom": -0.613, "structure_is_by_analogy": true}, {"formula": "Y2RuGa3", "space_group": "P6_3/mmc", "share_of_atoms": 0.225, "formation_energy_eV_per_atom": -0.711, "structure_is_from": "Alexandria"}, {"formula": "Co", "share_of_atoms": 0.2}, {"formula": "YRuGa", "space_group": "Pnma", "share_of_atoms": 0.075, "formation_energy_eV_per_atom": -0.606, "structure_is_from": "OQMD"}], "energy_above_that_mixture_meV_per_atom": 119}, "structure": {"cell": {"a": 4.218, "c": 9.573}, "sites": [["Y", "2a", 0, 0, 0], ["Co", "2c", 0, 0.5, 0.25], ["Ru", "2d", 0, 0.5, 0.75], ["Ga", "4e", 0, 0, 0.3669]], "relaxed_in": "r²SCAN", "before_relaxation": {"source": "a calculated one from the Alexandria database", "space_group": "I-4m2", "cell": {"a": 4.243, "c": 9.651}, "sites": [["Y", "2a", 0, 0, 0], ["Co", "2c", 0, 0.5, 0.25], ["Ru", "2d", 0, 0.5, 0.75], ["Ga", "4e", 0, 0, 0.3679]]}}, "notes_on_the_results": {"notes": ["The formation energy is relative to hcp Y (ferromagnetic in r²SCAN, unlike the real metal; the moments lower that metal by about 40 meV per Y atom), ferromagnetic fcc Co (lower in r²SCAN than its usual form), hcp Ru and α-Ga.", "DFT often gives a metal weak moments that the real one lacks, so this one's may not be real."]}, "run_times": {"relaxation_and_ground_state": ["The learned potential PET-OMat, first guess at the structure, which DFT may not use (5 atoms): 8 s on 4 vCPUs (AMD EPYC).", "r²SCAN single point, 5 runs (spin-polarised): from 20 s (5 atoms, 128 k-points) to 2.1 min (10 atoms, 216 k-points, light settings) on 4 vCPUs (AMD EPYC), summing to 6.2 min.", "r²SCAN relaxation (5 atoms, 512 k-points, spin-polarised, 5 steps): 36 s on 4 vCPUs (AMD EPYC).", "r²SCAN relaxation (5 atoms, 1,152 k-points, 4 steps): 11 s on 16 vCPUs (AMD EPYC).", "r²SCAN single point, 8 runs (5 atoms): from 8 s (400 k-points, light settings) to 36 s (1,152 k-points, spin-polarised) on 4 vCPUs (AMD EPYC), summing to 2.2 min.", "r²SCAN single point, 4 runs (spin-polarised): from 16 s (10 atoms, 256 k-points, light settings) to 50 s (20 atoms, 100 k-points, light settings) on 16 vCPUs (AMD EPYC), summing to 1.9 min.", "r²SCAN single point with band energies (5 atoms, 1,152 k-points, bands at 284 k-points, spin-polarised): 22 s on 16 vCPUs (AMD EPYC).", "Together these used 75 vCPU-minutes."]}}